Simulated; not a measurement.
{"formula": "Ca5MgTe6", "space_group": "C2/m", "property": "point defect", "of": {"defect": "interstitial Ca"}, "method": {"name": "DD-RSH-CAM supercell at one k-point, with the atoms held where r²SCAN+rVV10 left them after a search in PBEsol, and corrected for its size", "program": "VASP 6.6.1, with our DFT code for the band gap and the permittivities, and pydefect 0.10.1 for the correction"}, "notes": ["Charges from +2 to 0 were calculated, in a supercell of 48 atoms whose images lie 11.8 Å apart. There, at one mean-value k-point, away from Γ, VASP relaxed six defect structures with PBEsol, and then, with r²SCAN+rVV10, the best at each charge that the defect held. A relaxation stops, often at its first step in the second functional, once it is predicted to gain under 4 meV more in the first or 8 meV in the second, and that gain is counted. One that runs out of steps may have up to 50 meV left. The size correction (after Kumagai and Oba) uses a static permittivity of 13.2 to 13.5 by axis.", "Only its likeliest places were calculated, so a lower one may have been missed.", "The remaining notes are on the crystal's structure and ground state.", "The gap in r²SCAN+rVV10 is typically 20 to 30% too narrow, by our tests.", "With spin–orbit coupling a gap in r²SCAN+rVV10 is usually too narrow, so it needn't be nearer the real one than the gap without."], "caution": "Some of these results are doubtful; see the notes after them.", "values": {"stable_charges": null, "transition_levels": null}, "structure": {"cell": {"a": 7.693, "b": 13.328, "c": 7.691, "beta": 109.49}, "sites": [["Ca", "2a", 0, 0, 0], ["Ca", "4g", 0, 0.3307, 0], ["Ca", "4h", 0, 0.166, 0.5], ["Mg", "2d", 0, 0.5, 0.5], ["Te", "4i", 0.2592, 0, 0.7438], ["Te", "8j", 0.2425, 0.3384, 0.7435]], "relaxed_in": "r²SCAN+rVV10", "starting_structure": "a calculated one from the Alexandria database"}, "ground_state": {"method": "r²SCAN+rVV10", "program": "our DFT code", "energy_above_hull_meV_per_atom": 21, "magnetic_order": "none"}, "notes_on_the_results": {"notes": ["VASP then ran DD-RSH-CAM on three of the defect's structures and on the perfect cell, with the atoms held. Those are the states that were stable in r²SCAN or might become so, and the hybrid hasn't tested any other charge. The valence-band top is the perfect cell's highest level, moved by r²SCAN's step from its k-point to the true top, and the gap of 2.8 eV is DD-RSH-CAM's by our DFT code. These values leave out spin–orbit coupling, which narrows the ground state's gap by 0.27 eV. DD-RSH-CAM's share of exact exchange falls from 100% at short range to 16% at long range, which is the inverse of the crystal's electronic permittivity, and is half way between at 0.4 Å.", "Its levels in DD-RSH-CAM aren't settled, since at a charge of +1 and 0 a carrier has a wide orbital, which in so small a cell gains up to 0.3 eV too much by exchange with itself.", "Counting from the valence-band top, the study from r²SCAN+rVV10's energies, in HSE06's gap of 2.4 eV, has (+2/+1) shallow, about 0.11 eV from the conduction-band bottom by a hydrogen-like model; (+1/0) shallow, about 0.028 eV from the conduction-band bottom by a hydrogen-like model.", "These further numbers aren't settled. By DD-RSH-CAM's own states, at +2, +1 and 0, (+2/+1) lies 0.34 eV below the conduction-band bottom, and (+1/0) lies 0.13 eV below the conduction-band bottom. The energy of so spread an electron depends on the cell. At its one k-point, the perfect crystal's lowest empty level lies 0.42 eV above the conduction-band bottom, and the electron gains up to 0.26 eV by exchange with itself."], "on_the_method": {"known_error": "This sort of defect wasn't checked systematically, but donors' levels deeper than 0.1 eV were 0.4 eV from measured ones on average, and anion vacancies' 0.2 eV."}}, "run_times": {"this_property": ["Our DFT code, r²SCAN DFPT permittivity and Born charges with their ground state (12 atoms, 36 k-points, further k-points of its own for the field's response): 39 s on 16 vCPUs (AMD EPYC).", "Our DFT code, RPA@r²SCAN dielectric matrix at one q-point with its ground state (12 atoms, 1 k-point, 1,551 empty bands, 150 eV screening cutoff): 54 s on 16 vCPUs (Intel Xeon).", "Our DFT code, DD-RSH-CAM single point (12 atoms, 3×3×3 k-mesh): 1.9 min on 16 vCPUs (Intel Xeon).", "Our DFT code, DD-RSH-CAM's screened stand-in single point with band energies, 2 runs (12 atoms, 3×3×3 k-mesh): 2.5 min (bands at 3 k-points) and 3.1 min (bands at 1 k-point) on 16 vCPUs (Intel Xeon).", "Our DFT code, r²SCAN single point, 2 runs (12 atoms): 12 s (3×3×3 k-mesh) and 20 s (5×5×5 k-mesh) on 4 vCPUs (AMD EPYC).", "Our DFT code, r²SCAN single point with band energies (12 atoms, 3×3×3 k-mesh, bands at 73 k-points): 13 s on 16 vCPUs (AMD EPYC).", "Our DFT code, r²SCAN single point with band energies, 2 runs (12 atoms, 3×3×3 k-mesh): 17 s (bands at 23 k-points) and 18 s (bands at 32 k-points) on 4 vCPUs (AMD EPYC).", "Our DFT code, HSE06 single point with band energies, 2 runs (12 atoms, 3×3×3 k-mesh): 82 s (bands at 1 k-point) and 2.7 min (bands at 3 k-points) on 16 vCPUs (AMD EPYC).", "Our DFT code, r²SCAN single point with band energies (12 atoms, 4×4×4 k-mesh, bands at 4 k-points): 11 s on 4 vCPUs (AMD EPYC).", "Our DFT code, r²SCAN DFPT Γ-point phonons, permittivity and Born charges with their ground state (12 atoms, 36 k-points, further k-points of its own for the field's response): 73 s on 16 vCPUs (AMD EPYC).", "pydefect, finite-size charge corrections, 7 runs: 2 to 3 s each on 4 vCPUs (AMD EPYC), summing to 17 s.", "Its runs, timed or not, include those on the perfect crystal, and the semilocal search for the defect's structures."]}}